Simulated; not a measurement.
{"series": "O K edges: added H atoms in amorphous In–Ga oxide (In:Ga = 2:1)", "what_changes": "the site", "about": "These values are gathered from the members' own records, and the series may have further members that aren't given here. A pair of members is compared in the methods that have both. The methods disagree on it if two put it in opposite orders, each by more than any stated margin, and it's otherwise too close to tell if one is within that margin. Signs are counted likewise. A percentage is null where the mean size is within the margin. Agreement between methods doesn't show that they're right.", "quantities": [{"quantity": "the edge of a hydroxyl's O at charge +1, in eV", "methods_and_checks": ["Plane-wave PAW DFT in VASP 6.6.1, with the potentials In_d, Ga_d_GW, Zn, O and H, at 450 eV, in a periodic amorphous cell of about 72 metal atoms, made self-consistent at the one k-point (¼, ¼, ¼). Each run begins with a rough one in PBEsol, which in a charged cell gives a BRMIX warning, as it starts from neutral atoms. Every run is a single point at a structure that r²SCAN relaxed in our DFT code, in a cell that a learned potential had quenched. A defect's structure is a minimum from a search about one site. It needn't be the lowest there, nor its charge the stable one. The cell has one defect for about 100 O, and a uniform background cancels any charge. Its O are matched to the perfect film's by the least movement, which also names any vacant site, and a distance from the defect is from the nearest of that site and its H. The O K edge is the absorption of X-rays by one O's 1s electron, in the dipole approximation, as the mean of three polarisations. The cell is made self-consistent, without spin, with a whole 1s electron or half of one taken from that O and from the cell, in the meta-GGA r²SCAN or LAK. With that density held, the empty levels are found at four special k-points. A line's energy is its level, plus the cost in total energy of the whole hole in the same functional, plus one constant for each method, which puts crystalline ZnO's highest peak at 537.6 eV, the median of seven published spectra, which span 1.1 eV. Lines are Gaussians, 1 eV wide at half height, and there are no vibrations or excitations of a second electron. Everything is for 528 to 548 eV. The edge is where the cross-section first reaches 0.25 Mb, the mean energy is weighted by it, and a peak is a maximum that stands out by 3% of the highest. An initial-state shift is the depth of r²SCAN's 1s level with no hole, less the mean in the perfect cell. For that, the levels of the half of the atoms that lie furthest from the defect are aligned with the perfect cell's. The O is the hydroxyl's, or at a vacancy the one within 4 Å whose level the vacancy changes most, up or down. It's compared with the O at the same site of the perfect film. A film's spectrum would be the mean over all its O. The initial-state shifts aren't corrected for the charged defect's periodic images or background. In, Ga and Zn count as bonded to O within 2.65, 2.35 and 2.5 Å, and to H within 2.45, 2.2 and 2.25, and H to O within 1.3. At three sites in r²SCAN with a whole hole, a 3×3×3 mesh in place of the four k-points changed the cross-section by 1% on average, and moved the edge and peaks by at most 0.1 eV, though a faint peak can come or go. No larger cell was tried, and no second code has repeated a spectrum. Six measured peaks of crystalline β-Ga₂O₃, In₂O₃ and Mg(OH)₂ were compared with our nearest ones. On the scale that we had fixed beforehand, from the highest peaks of ZnO and MgO, r²SCAN's with a whole hole were 1.0 eV off on average, or 30% of the peaks' spacing, which misses our bar of 15%. That matched different peaks of MgO, so after seeing the spectra we set the scale here on ZnO alone. On it the miss is 0.5 eV (15%) with a whole hole in either functional, which is no fresh test. Half a hole does as well on the oxides, but gives no separate first peak in the hydroxide. The heights weren't checked, and we found no measured spectrum of a film like these or of a defect."], "members": [{"member": "cell 1, site 125, O 118 (InGa)", "r²SCAN, whole hole": 533.52, "r²SCAN, half a hole": 533.76, "LAK, whole hole": 533.59}, {"member": "cell 1, site 134, O 170 (InGa2)", "note": "Its form leaves a lasting rearrangement of the film. Its form lies over another that a wider search found at its site.", "r²SCAN, whole hole": 534.05, "r²SCAN, half a hole": 534.09, "LAK, whole hole": 534.09}, {"member": "cell 1, site 159, O 147 (Ga2)", "note": "Its form leaves a lasting rearrangement of the film.", "r²SCAN, whole hole": 533.68, "r²SCAN, half a hole": 533.78, "LAK, whole hole": 533.75}, {"member": "cell 1, site 177, O 106 (InGa2)", "r²SCAN, whole hole": 533.94, "r²SCAN, half a hole": 533.93, "LAK, whole hole": 534.02}, {"member": "cell 2, site 101, O 77 (In3)", "r²SCAN, whole hole": 533.66, "r²SCAN, half a hole": 533.64, "LAK, whole hole": 533.72}, {"member": "cell 2, site 104, O 148 (InGa2)", "r²SCAN, whole hole": 534.4, "r²SCAN, half a hole": 534.42, "LAK, whole hole": 534.48}, {"member": "cell 2, site 110, O 172 (In3)", "r²SCAN, whole hole": 533.6, "r²SCAN, half a hole": 533.55, "LAK, whole hole": 533.67}, {"member": "cell 2, site 149, O 96 (In3)", "r²SCAN, whole hole": 533.28, "r²SCAN, half a hole": 533.19, "LAK, whole hole": 533.4}, {"member": "cell 3, site 110, O 128 (In2)", "r²SCAN, whole hole": 533.05, "r²SCAN, half a hole": 533.08, "LAK, whole hole": 533.16}, {"member": "cell 3, site 124, O 173 (In3)", "r²SCAN, whole hole": 533.08, "r²SCAN, half a hole": 533.08, "LAK, whole hole": 533.16}, {"member": "cell 3, site 146, O 90 (In2Ga)", "r²SCAN, whole hole": 533.56, "r²SCAN, half a hole": 533.56, "LAK, whole hole": 533.66}, {"member": "cell 3, site 81, O 171 (In2)", "r²SCAN, whole hole": 532.76, "r²SCAN, half a hole": 532.82, "LAK, whole hole": 532.82}, {"member": "cell 4, site 168, O 146 (InGa2)", "r²SCAN, whole hole": 533.53, "r²SCAN, half a hole": 533.47, "LAK, whole hole": 533.59}, {"member": "cell 4, site 80, O 82 (In2Ga)", "r²SCAN, whole hole": 533.16, "r²SCAN, half a hole": 533.28, "LAK, whole hole": 533.1}, {"member": "cell 4, site 85, O 117 (In3)", "r²SCAN, whole hole": 533.8, "r²SCAN, half a hole": 533.75, "LAK, whole hole": 533.91}, {"member": "cell 4, site 86, O 127 (InGa)", "r²SCAN, whole hole": 533.23, "r²SCAN, half a hole": 533.28, "LAK, whole hole": 533.31}, {"member": "cell 5, site 123, O 175 (In2Ga)", "r²SCAN, whole hole": 533.77, "r²SCAN, half a hole": 533.81, "LAK, whole hole": 533.83}, {"member": "cell 5, site 131, O 161 (In2)", "r²SCAN, whole hole": 532.68, "r²SCAN, half a hole": 532.58, "LAK, whole hole": 532.77}, {"member": "cell 5, site 160, O 157 (InGa2)", "r²SCAN, whole hole": 533.7, "r²SCAN, half a hole": 533.81, "LAK, whole hole": 533.75}, {"member": "cell 5, site 170, O 119 (InGa2)", "note": "Its form lies over another that a wider search found at its site.", "r²SCAN, whole hole": 533.97, "r²SCAN, half a hole": 534.08, "LAK, whole hole": 534.03}, {"member": "cell 5, site 170, from a later search, O 170 (InGa)", "note": "Its form leaves a lasting rearrangement of the film.", "r²SCAN, whole hole": 533.59, "r²SCAN, half a hole": 533.54, "LAK, whole hole": 533.68}, {"member": "cell 6, site 115, O 104 (InGa2)", "r²SCAN, whole hole": 534.15, "r²SCAN, half a hole": 534.33, "LAK, whole hole": 534.23}, {"member": "cell 6, site 120, O 88 (In3)", "r²SCAN, whole hole": 533.39, "r²SCAN, half a hole": 533.35, "LAK, whole hole": 533.48}, {"member": "cell 6, site 137, O 129 (In3)", "r²SCAN, whole hole": 533.36, "r²SCAN, half a hole": 533.36, "LAK, whole hole": 533.48}, {"member": "cell 6, site 78, O 109 (In2)", "r²SCAN, whole hole": 533.02, "r²SCAN, half a hole": 532.99, "LAK, whole hole": 533.12}, {"member": "cell 7, site 137, O 119 (In2)", "r²SCAN, whole hole": 533.11, "r²SCAN, half a hole": 533.07, "LAK, whole hole": 533.22}, {"member": "cell 7, site 147, O 78 (In2Ga)", "r²SCAN, whole hole": 533.45, "r²SCAN, half a hole": 533.57, "LAK, whole hole": 533.39}, {"member": "cell 7, site 161, O 167 (In2)", "r²SCAN, whole hole": 532.59, "r²SCAN, half a hole": 532.55, "LAK, whole hole": 532.62}, {"member": "cell 7, site 164, O 129 (In3)", "r²SCAN, whole hole": 533.26, "r²SCAN, half a hole": 533.21, "LAK, whole hole": 533.39}, {"member": "cell 8, site 142, O 95 (In3)", "r²SCAN, whole hole": 533.28, "r²SCAN, half a hole": 533.19, "LAK, whole hole": 533.38}, {"member": "cell 8, site 146, O 146 (In3)", "r²SCAN, whole hole": 533.18, "r²SCAN, half a hole": 533.11, "LAK, whole hole": 533.3}, {"member": "cell 8, site 176, O 108 (In3)", "r²SCAN, whole hole": 532.76, "r²SCAN, half a hole": 532.63, "LAK, whole hole": 532.87}, {"member": "cell 8, site 99, O 128 (In2)", "note": "Its form leaves a lasting rearrangement of the film.", "r²SCAN, whole hole": 533.24, "r²SCAN, half a hole": 533.49, "LAK, whole hole": 533.21}], "agreement": {"margin": 0.1, "all methods": {"on_each_member's_sign": {"agree": 33, "disagree": 0}, "on_each_pair's_order": {"agree": 416, "disagree": 8, "too_close_to_tell": 104}}, "r²SCAN, half a hole against r²SCAN, whole hole": {"on_each_member's_sign": {"agree": 33, "disagree": 0}, "on_each_pair's_order": {"agree": 435, "disagree": 3, "too_close_to_tell": 90}, "mean_difference": 0.0167, "mean_absolute_difference_as_percent_of_the_mean_size": 0.0, "mean_absolute_difference_in_changes_between_members_as_percent_of_their_mean_size": 21.3}, "LAK, whole hole against r²SCAN, whole hole": {"on_each_member's_sign": {"agree": 33, "disagree": 0}, "on_each_pair's_order": {"agree": 442, "disagree": 0, "too_close_to_tell": 86}, "mean_difference": 0.0721, "mean_absolute_difference_as_percent_of_the_mean_size": 0.0, "mean_absolute_difference_in_changes_between_members_as_percent_of_their_mean_size": 9.6}}}, {"quantity": "the mean energy of a hydroxyl's O at charge +1, in eV", "methods_and_checks": ["Plane-wave PAW DFT in VASP 6.6.1, with the potentials In_d, Ga_d_GW, Zn, O and H, at 450 eV, in a periodic amorphous cell of about 72 metal atoms, made self-consistent at the one k-point (¼, ¼, ¼). Each run begins with a rough one in PBEsol, which in a charged cell gives a BRMIX warning, as it starts from neutral atoms. Every run is a single point at a structure that r²SCAN relaxed in our DFT code, in a cell that a learned potential had quenched. A defect's structure is a minimum from a search about one site. It needn't be the lowest there, nor its charge the stable one. The cell has one defect for about 100 O, and a uniform background cancels any charge. Its O are matched to the perfect film's by the least movement, which also names any vacant site, and a distance from the defect is from the nearest of that site and its H. The O K edge is the absorption of X-rays by one O's 1s electron, in the dipole approximation, as the mean of three polarisations. The cell is made self-consistent, without spin, with a whole 1s electron or half of one taken from that O and from the cell, in the meta-GGA r²SCAN or LAK. With that density held, the empty levels are found at four special k-points. A line's energy is its level, plus the cost in total energy of the whole hole in the same functional, plus one constant for each method, which puts crystalline ZnO's highest peak at 537.6 eV, the median of seven published spectra, which span 1.1 eV. Lines are Gaussians, 1 eV wide at half height, and there are no vibrations or excitations of a second electron. Everything is for 528 to 548 eV. The edge is where the cross-section first reaches 0.25 Mb, the mean energy is weighted by it, and a peak is a maximum that stands out by 3% of the highest. An initial-state shift is the depth of r²SCAN's 1s level with no hole, less the mean in the perfect cell. For that, the levels of the half of the atoms that lie furthest from the defect are aligned with the perfect cell's. The O is the hydroxyl's, or at a vacancy the one within 4 Å whose level the vacancy changes most, up or down. It's compared with the O at the same site of the perfect film. A film's spectrum would be the mean over all its O. The initial-state shifts aren't corrected for the charged defect's periodic images or background. In, Ga and Zn count as bonded to O within 2.65, 2.35 and 2.5 Å, and to H within 2.45, 2.2 and 2.25, and H to O within 1.3. At three sites in r²SCAN with a whole hole, a 3×3×3 mesh in place of the four k-points changed the cross-section by 1% on average, and moved the edge and peaks by at most 0.1 eV, though a faint peak can come or go. No larger cell was tried, and no second code has repeated a spectrum. Six measured peaks of crystalline β-Ga₂O₃, In₂O₃ and Mg(OH)₂ were compared with our nearest ones. On the scale that we had fixed beforehand, from the highest peaks of ZnO and MgO, r²SCAN's with a whole hole were 1.0 eV off on average, or 30% of the peaks' spacing, which misses our bar of 15%. That matched different peaks of MgO, so after seeing the spectra we set the scale here on ZnO alone. On it the miss is 0.5 eV (15%) with a whole hole in either functional, which is no fresh test. Half a hole does as well on the oxides, but gives no separate first peak in the hydroxide. The heights weren't checked, and we found no measured spectrum of a film like these or of a defect."], "members": [{"member": "cell 1, site 125, O 118 (InGa)", "r²SCAN, whole hole": 539.23, "r²SCAN, half a hole": 539.96, "LAK, whole hole": 539.2}, {"member": "cell 1, site 134, O 170 (InGa2)", "note": "Its form leaves a lasting rearrangement of the film. Its form lies over another that a wider search found at its site.", "r²SCAN, whole hole": 539.46, "r²SCAN, half a hole": 540.19, "LAK, whole hole": 539.48}, {"member": "cell 1, site 159, O 147 (Ga2)", "note": "Its form leaves a lasting rearrangement of the film.", "r²SCAN, whole hole": 540.02, "r²SCAN, half a hole": 540.75, "LAK, whole hole": 540.06}, {"member": "cell 1, site 177, O 106 (InGa2)", "r²SCAN, whole hole": 539.99, "r²SCAN, half a hole": 540.63, "LAK, whole hole": 540.02}, {"member": "cell 2, site 101, O 77 (In3)", "r²SCAN, whole hole": 539.02, "r²SCAN, half a hole": 539.65, "LAK, whole hole": 538.97}, {"member": "cell 2, site 104, O 148 (InGa2)", "r²SCAN, whole hole": 539.89, "r²SCAN, half a hole": 540.67, "LAK, whole hole": 539.93}, {"member": "cell 2, site 110, O 172 (In3)", "r²SCAN, whole hole": 539.25, "r²SCAN, half a hole": 539.83, "LAK, whole hole": 539.27}, {"member": "cell 2, site 149, O 96 (In3)", "r²SCAN, whole hole": 539.54, "r²SCAN, half a hole": 540.18, "LAK, whole hole": 539.59}, {"member": "cell 3, site 110, O 128 (In2)", "r²SCAN, whole hole": 539.29, "r²SCAN, half a hole": 539.93, "LAK, whole hole": 539.33}, {"member": "cell 3, site 124, O 173 (In3)", "r²SCAN, whole hole": 539.21, "r²SCAN, half a hole": 539.76, "LAK, whole hole": 539.23}, {"member": "cell 3, site 146, O 90 (In2Ga)", "r²SCAN, whole hole": 539.25, "r²SCAN, half a hole": 539.91, "LAK, whole hole": 539.27}, {"member": "cell 3, site 81, O 171 (In2)", "r²SCAN, whole hole": 539.54, "r²SCAN, half a hole": 540.16, "LAK, whole hole": 539.49}, {"member": "cell 4, site 168, O 146 (InGa2)", "r²SCAN, whole hole": 540.15, "r²SCAN, half a hole": 540.77, "LAK, whole hole": 540.21}, {"member": "cell 4, site 80, O 82 (In2Ga)", "r²SCAN, whole hole": 538.95, "r²SCAN, half a hole": 539.6, "LAK, whole hole": 538.9}, {"member": "cell 4, site 85, O 117 (In3)", "r²SCAN, whole hole": 539.42, "r²SCAN, half a hole": 540.09, "LAK, whole hole": 539.44}, {"member": "cell 4, site 86, O 127 (InGa)", "r²SCAN, whole hole": 539.62, "r²SCAN, half a hole": 540.31, "LAK, whole hole": 539.64}, {"member": "cell 5, site 123, O 175 (In2Ga)", "r²SCAN, whole hole": 539.73, "r²SCAN, half a hole": 540.4, "LAK, whole hole": 539.74}, {"member": "cell 5, site 131, O 161 (In2)", "r²SCAN, whole hole": 538.8, "r²SCAN, half a hole": 539.4, "LAK, whole hole": 538.78}, {"member": "cell 5, site 160, O 157 (InGa2)", "r²SCAN, whole hole": 539.6, "r²SCAN, half a hole": 540.35, "LAK, whole hole": 539.6}, {"member": "cell 5, site 170, O 119 (InGa2)", "note": "Its form lies over another that a wider search found at its site.", "r²SCAN, whole hole": 539.49, "r²SCAN, half a hole": 540.25, "LAK, whole hole": 539.53}, {"member": "cell 5, site 170, from a later search, O 170 (InGa)", "note": "Its form leaves a lasting rearrangement of the film.", "r²SCAN, whole hole": 539.56, "r²SCAN, half a hole": 540.29, "LAK, whole hole": 539.53}, {"member": "cell 6, site 115, O 104 (InGa2)", "r²SCAN, whole hole": 539.35, "r²SCAN, half a hole": 540.1, "LAK, whole hole": 539.39}, {"member": "cell 6, site 120, O 88 (In3)", "r²SCAN, whole hole": 539.31, "r²SCAN, half a hole": 540.0, "LAK, whole hole": 539.33}, {"member": "cell 6, site 137, O 129 (In3)", "r²SCAN, whole hole": 539.24, "r²SCAN, half a hole": 539.85, "LAK, whole hole": 539.23}, {"member": "cell 6, site 78, O 109 (In2)", "r²SCAN, whole hole": 538.82, "r²SCAN, half a hole": 539.43, "LAK, whole hole": 538.83}, {"member": "cell 7, site 137, O 119 (In2)", "r²SCAN, whole hole": 539.48, "r²SCAN, half a hole": 540.1, "LAK, whole hole": 539.5}, {"member": "cell 7, site 147, O 78 (In2Ga)", "r²SCAN, whole hole": 539.3, "r²SCAN, half a hole": 540.0, "LAK, whole hole": 539.26}, {"member": "cell 7, site 161, O 167 (In2)", "r²SCAN, whole hole": 539.37, "r²SCAN, half a hole": 539.9, "LAK, whole hole": 539.32}, {"member": "cell 7, site 164, O 129 (In3)", "r²SCAN, whole hole": 539.66, "r²SCAN, half a hole": 540.26, "LAK, whole hole": 539.68}, {"member": "cell 8, site 142, O 95 (In3)", "r²SCAN, whole hole": 539.51, "r²SCAN, half a hole": 540.07, "LAK, whole hole": 539.53}, {"member": "cell 8, site 146, O 146 (In3)", "r²SCAN, whole hole": 539.76, "r²SCAN, half a hole": 540.36, "LAK, whole hole": 539.82}, {"member": "cell 8, site 176, O 108 (In3)", "r²SCAN, whole hole": 539.16, "r²SCAN, half a hole": 539.71, "LAK, whole hole": 539.17}, {"member": "cell 8, site 99, O 128 (In2)", "note": "Its form leaves a lasting rearrangement of the film.", "r²SCAN, whole hole": 539.19, "r²SCAN, half a hole": 539.83, "LAK, whole hole": 539.19}], "agreement": {"margin": 0.1, "all methods": {"on_each_member's_sign": {"agree": 33, "disagree": 0}, "on_each_pair's_order": {"agree": 394, "disagree": 0, "too_close_to_tell": 134}}, "r²SCAN, half a hole against r²SCAN, whole hole": {"on_each_member's_sign": {"agree": 33, "disagree": 0}, "on_each_pair's_order": {"agree": 400, "disagree": 0, "too_close_to_tell": 128}, "mean_difference": 0.652, "mean_absolute_difference_as_percent_of_the_mean_size": 0.1, "mean_absolute_difference_in_changes_between_members_as_percent_of_their_mean_size": 21.1}, "LAK, whole hole against r²SCAN, whole hole": {"on_each_member's_sign": {"agree": 33, "disagree": 0}, "on_each_pair's_order": {"agree": 418, "disagree": 0, "too_close_to_tell": 110}, "mean_difference": 0.00909, "mean_absolute_difference_as_percent_of_the_mean_size": 0.0, "mean_absolute_difference_in_changes_between_members_as_percent_of_their_mean_size": 10.0}}}, {"quantity": "the change from the perfect film in the edge of a hydroxyl's O at charge +1, in eV", "methods_and_checks": ["Plane-wave PAW DFT in VASP 6.6.1, with the potentials In_d, Ga_d_GW, Zn, O and H, at 450 eV, in a periodic amorphous cell of about 72 metal atoms, made self-consistent at the one k-point (¼, ¼, ¼). Each run begins with a rough one in PBEsol, which in a charged cell gives a BRMIX warning, as it starts from neutral atoms. Every run is a single point at a structure that r²SCAN relaxed in our DFT code, in a cell that a learned potential had quenched. A defect's structure is a minimum from a search about one site. It needn't be the lowest there, nor its charge the stable one. The cell has one defect for about 100 O, and a uniform background cancels any charge. Its O are matched to the perfect film's by the least movement, which also names any vacant site, and a distance from the defect is from the nearest of that site and its H. The O K edge is the absorption of X-rays by one O's 1s electron, in the dipole approximation, as the mean of three polarisations. The cell is made self-consistent, without spin, with a whole 1s electron or half of one taken from that O and from the cell, in the meta-GGA r²SCAN or LAK. With that density held, the empty levels are found at four special k-points. A line's energy is its level, plus the cost in total energy of the whole hole in the same functional, plus one constant for each method, which puts crystalline ZnO's highest peak at 537.6 eV, the median of seven published spectra, which span 1.1 eV. Lines are Gaussians, 1 eV wide at half height, and there are no vibrations or excitations of a second electron. Everything is for 528 to 548 eV. The edge is where the cross-section first reaches 0.25 Mb, the mean energy is weighted by it, and a peak is a maximum that stands out by 3% of the highest. An initial-state shift is the depth of r²SCAN's 1s level with no hole, less the mean in the perfect cell. For that, the levels of the half of the atoms that lie furthest from the defect are aligned with the perfect cell's. The O is the hydroxyl's, or at a vacancy the one within 4 Å whose level the vacancy changes most, up or down. It's compared with the O at the same site of the perfect film. A film's spectrum would be the mean over all its O. The initial-state shifts aren't corrected for the charged defect's periodic images or background. In, Ga and Zn count as bonded to O within 2.65, 2.35 and 2.5 Å, and to H within 2.45, 2.2 and 2.25, and H to O within 1.3. At three sites in r²SCAN with a whole hole, a 3×3×3 mesh in place of the four k-points changed the cross-section by 1% on average, and moved the edge and peaks by at most 0.1 eV, though a faint peak can come or go. No larger cell was tried, and no second code has repeated a spectrum. Six measured peaks of crystalline β-Ga₂O₃, In₂O₃ and Mg(OH)₂ were compared with our nearest ones. On the scale that we had fixed beforehand, from the highest peaks of ZnO and MgO, r²SCAN's with a whole hole were 1.0 eV off on average, or 30% of the peaks' spacing, which misses our bar of 15%. That matched different peaks of MgO, so after seeing the spectra we set the scale here on ZnO alone. On it the miss is 0.5 eV (15%) with a whole hole in either functional, which is no fresh test. Half a hole does as well on the oxides, but gives no separate first peak in the hydroxide. The heights weren't checked, and we found no measured spectrum of a film like these or of a defect."], "members": [{"member": "cell 1, site 125, O 118 (InGa)", "r²SCAN, whole hole": 1.42, "r²SCAN, half a hole": 1.7, "LAK, whole hole": 1.51}, {"member": "cell 1, site 134, O 170 (InGa2)", "note": "Its form leaves a lasting rearrangement of the film. Its form lies over another that a wider search found at its site.", "r²SCAN, whole hole": 1.7, "r²SCAN, half a hole": 1.77, "LAK, whole hole": 1.81}, {"member": "cell 1, site 159, O 147 (Ga2)", "note": "Its form leaves a lasting rearrangement of the film.", "r²SCAN, whole hole": 1.37, "r²SCAN, half a hole": 1.48, "LAK, whole hole": 1.45}, {"member": "cell 1, site 177, O 106 (InGa2)", "r²SCAN, whole hole": 1.92, "r²SCAN, half a hole": 1.74, "LAK, whole hole": 2.02}, {"member": "cell 2, site 101, O 77 (In3)", "r²SCAN, whole hole": 1.75, "r²SCAN, half a hole": 1.88, "LAK, whole hole": 1.84}, {"member": "cell 2, site 104, O 148 (InGa2)", "r²SCAN, whole hole": 1.93, "r²SCAN, half a hole": 2.03, "LAK, whole hole": 2.01}, {"member": "cell 2, site 110, O 172 (In3)", "r²SCAN, whole hole": 2.19, "r²SCAN, half a hole": 2.16, "LAK, whole hole": 2.32}, {"member": "cell 2, site 149, O 96 (In3)", "r²SCAN, whole hole": 2.01, "r²SCAN, half a hole": 2.04, "LAK, whole hole": 2.13}, {"member": "cell 3, site 110, O 128 (In2)", "r²SCAN, whole hole": 1.42, "r²SCAN, half a hole": 1.6, "LAK, whole hole": 1.53}, {"member": "cell 3, site 124, O 173 (In3)", "r²SCAN, whole hole": 1.85, "r²SCAN, half a hole": 1.91, "LAK, whole hole": 1.98}, {"member": "cell 3, site 146, O 90 (In2Ga)", "r²SCAN, whole hole": 2.38, "r²SCAN, half a hole": 2.47, "LAK, whole hole": 2.52}, {"member": "cell 3, site 81, O 171 (In2)", "r²SCAN, whole hole": 1.34, "r²SCAN, half a hole": 1.52, "LAK, whole hole": 1.51}, {"member": "cell 4, site 168, O 146 (InGa2)", "r²SCAN, whole hole": 1.48, "r²SCAN, half a hole": 1.47, "LAK, whole hole": 1.56}, {"member": "cell 4, site 80, O 82 (In2Ga)", "r²SCAN, whole hole": 1.75, "r²SCAN, half a hole": 1.98, "LAK, whole hole": 1.71}, {"member": "cell 4, site 85, O 117 (In3)", "r²SCAN, whole hole": 2.39, "r²SCAN, half a hole": 2.38, "LAK, whole hole": 2.54}, {"member": "cell 4, site 86, O 127 (InGa)", "r²SCAN, whole hole": 1.82, "r²SCAN, half a hole": 1.95, "LAK, whole hole": 1.92}, {"member": "cell 5, site 123, O 175 (In2Ga)", "r²SCAN, whole hole": 1.71, "r²SCAN, half a hole": 1.85, "LAK, whole hole": 1.82}, {"member": "cell 5, site 131, O 161 (In2)", "r²SCAN, whole hole": 1.99, "r²SCAN, half a hole": 2.07, "LAK, whole hole": 2.13}, {"member": "cell 5, site 160, O 157 (InGa2)", "r²SCAN, whole hole": 1.5, "r²SCAN, half a hole": 1.48, "LAK, whole hole": 1.62}, {"member": "cell 5, site 170, O 119 (InGa2)", "note": "Its form lies over another that a wider search found at its site.", "r²SCAN, whole hole": 1.71, "r²SCAN, half a hole": 1.76, "LAK, whole hole": 1.8}, {"member": "cell 5, site 170, from a later search, O 170 (InGa)", "note": "Its form leaves a lasting rearrangement of the film.", "r²SCAN, whole hole": 1.67, "r²SCAN, half a hole": 1.66, "LAK, whole hole": 1.8}, {"member": "cell 6, site 115, O 104 (InGa2)", "r²SCAN, whole hole": 1.84, "r²SCAN, half a hole": 1.94, "LAK, whole hole": 1.94}, {"member": "cell 6, site 120, O 88 (In3)", "r²SCAN, whole hole": 2.08, "r²SCAN, half a hole": 2.1, "LAK, whole hole": 2.2}, {"member": "cell 6, site 137, O 129 (In3)", "r²SCAN, whole hole": 1.89, "r²SCAN, half a hole": 1.99, "LAK, whole hole": 2.05}, {"member": "cell 6, site 78, O 109 (In2)", "r²SCAN, whole hole": 1.54, "r²SCAN, half a hole": 1.65, "LAK, whole hole": 1.65}, {"member": "cell 7, site 137, O 119 (In2)", "r²SCAN, whole hole": 1.32, "r²SCAN, half a hole": 1.37, "LAK, whole hole": 1.45}, {"member": "cell 7, site 147, O 78 (In2Ga)", "r²SCAN, whole hole": 2.13, "r²SCAN, half a hole": 2.36, "LAK, whole hole": 2.1}, {"member": "cell 7, site 161, O 167 (In2)", "r²SCAN, whole hole": 1.31, "r²SCAN, half a hole": 1.39, "LAK, whole hole": 1.42}, {"member": "cell 7, site 164, O 129 (In3)", "r²SCAN, whole hole": 1.49, "r²SCAN, half a hole": 1.56, "LAK, whole hole": 1.63}, {"member": "cell 8, site 142, O 95 (In3)", "r²SCAN, whole hole": 2.06, "r²SCAN, half a hole": 2.14, "LAK, whole hole": 2.21}, {"member": "cell 8, site 146, O 146 (In3)", "r²SCAN, whole hole": 2.0, "r²SCAN, half a hole": 2.18, "LAK, whole hole": 2.16}, {"member": "cell 8, site 176, O 108 (In3)", "r²SCAN, whole hole": 2.23, "r²SCAN, half a hole": 2.29, "LAK, whole hole": 2.38}, {"member": "cell 8, site 99, O 128 (In2)", "note": "Its form leaves a lasting rearrangement of the film.", "r²SCAN, whole hole": 1.06, "r²SCAN, half a hole": 1.43, "LAK, whole hole": 1.03}], "agreement": {"margin": 0.1, "all methods": {"on_each_member's_sign": {"agree": 33, "disagree": 0}, "on_each_pair's_order": {"agree": 386, "disagree": 8, "too_close_to_tell": 134}}, "r²SCAN, half a hole against r²SCAN, whole hole": {"on_each_member's_sign": {"agree": 33, "disagree": 0}, "on_each_pair's_order": {"agree": 396, "disagree": 3, "too_close_to_tell": 129}, "mean_difference": 0.0924, "mean_absolute_difference_as_percent_of_the_mean_size": 6.1, "mean_absolute_difference_in_changes_between_members_as_percent_of_their_mean_size": 28.7}, "LAK, whole hole against r²SCAN, whole hole": {"on_each_member's_sign": {"agree": 33, "disagree": 0}, "on_each_pair's_order": {"agree": 431, "disagree": 0, "too_close_to_tell": 97}, "mean_difference": 0.106, "mean_absolute_difference_as_percent_of_the_mean_size": 6.4, "mean_absolute_difference_in_changes_between_members_as_percent_of_their_mean_size": 13.3}}}, {"quantity": "the change from the perfect film in the mean energy of a hydroxyl's O at charge +1, in eV", "methods_and_checks": ["Plane-wave PAW DFT in VASP 6.6.1, with the potentials In_d, Ga_d_GW, Zn, O and H, at 450 eV, in a periodic amorphous cell of about 72 metal atoms, made self-consistent at the one k-point (¼, ¼, ¼). Each run begins with a rough one in PBEsol, which in a charged cell gives a BRMIX warning, as it starts from neutral atoms. Every run is a single point at a structure that r²SCAN relaxed in our DFT code, in a cell that a learned potential had quenched. A defect's structure is a minimum from a search about one site. It needn't be the lowest there, nor its charge the stable one. The cell has one defect for about 100 O, and a uniform background cancels any charge. Its O are matched to the perfect film's by the least movement, which also names any vacant site, and a distance from the defect is from the nearest of that site and its H. The O K edge is the absorption of X-rays by one O's 1s electron, in the dipole approximation, as the mean of three polarisations. The cell is made self-consistent, without spin, with a whole 1s electron or half of one taken from that O and from the cell, in the meta-GGA r²SCAN or LAK. With that density held, the empty levels are found at four special k-points. A line's energy is its level, plus the cost in total energy of the whole hole in the same functional, plus one constant for each method, which puts crystalline ZnO's highest peak at 537.6 eV, the median of seven published spectra, which span 1.1 eV. Lines are Gaussians, 1 eV wide at half height, and there are no vibrations or excitations of a second electron. Everything is for 528 to 548 eV. The edge is where the cross-section first reaches 0.25 Mb, the mean energy is weighted by it, and a peak is a maximum that stands out by 3% of the highest. An initial-state shift is the depth of r²SCAN's 1s level with no hole, less the mean in the perfect cell. For that, the levels of the half of the atoms that lie furthest from the defect are aligned with the perfect cell's. The O is the hydroxyl's, or at a vacancy the one within 4 Å whose level the vacancy changes most, up or down. It's compared with the O at the same site of the perfect film. A film's spectrum would be the mean over all its O. The initial-state shifts aren't corrected for the charged defect's periodic images or background. In, Ga and Zn count as bonded to O within 2.65, 2.35 and 2.5 Å, and to H within 2.45, 2.2 and 2.25, and H to O within 1.3. At three sites in r²SCAN with a whole hole, a 3×3×3 mesh in place of the four k-points changed the cross-section by 1% on average, and moved the edge and peaks by at most 0.1 eV, though a faint peak can come or go. No larger cell was tried, and no second code has repeated a spectrum. Six measured peaks of crystalline β-Ga₂O₃, In₂O₃ and Mg(OH)₂ were compared with our nearest ones. On the scale that we had fixed beforehand, from the highest peaks of ZnO and MgO, r²SCAN's with a whole hole were 1.0 eV off on average, or 30% of the peaks' spacing, which misses our bar of 15%. That matched different peaks of MgO, so after seeing the spectra we set the scale here on ZnO alone. On it the miss is 0.5 eV (15%) with a whole hole in either functional, which is no fresh test. Half a hole does as well on the oxides, but gives no separate first peak in the hydroxide. The heights weren't checked, and we found no measured spectrum of a film like these or of a defect."], "members": [{"member": "cell 1, site 125, O 118 (InGa)", "r²SCAN, whole hole": 0.61, "r²SCAN, half a hole": 0.98, "LAK, whole hole": 0.6}, {"member": "cell 1, site 134, O 170 (InGa2)", "note": "Its form leaves a lasting rearrangement of the film. Its form lies over another that a wider search found at its site.", "r²SCAN, whole hole": 0.98, "r²SCAN, half a hole": 1.4, "LAK, whole hole": 1.04}, {"member": "cell 1, site 159, O 147 (Ga2)", "note": "Its form leaves a lasting rearrangement of the film.", "r²SCAN, whole hole": 1.42, "r²SCAN, half a hole": 1.83, "LAK, whole hole": 1.47}, {"member": "cell 1, site 177, O 106 (InGa2)", "r²SCAN, whole hole": 1.26, "r²SCAN, half a hole": 1.56, "LAK, whole hole": 1.31}, {"member": "cell 2, site 101, O 77 (In3)", "r²SCAN, whole hole": 0.5, "r²SCAN, half a hole": 0.89, "LAK, whole hole": 0.44}, {"member": "cell 2, site 104, O 148 (InGa2)", "r²SCAN, whole hole": 1.24, "r²SCAN, half a hole": 1.62, "LAK, whole hole": 1.27}, {"member": "cell 2, site 110, O 172 (In3)", "r²SCAN, whole hole": 0.78, "r²SCAN, half a hole": 1.25, "LAK, whole hole": 0.81}, {"member": "cell 2, site 149, O 96 (In3)", "r²SCAN, whole hole": 1.07, "r²SCAN, half a hole": 1.49, "LAK, whole hole": 1.12}, {"member": "cell 3, site 110, O 128 (In2)", "r²SCAN, whole hole": 0.91, "r²SCAN, half a hole": 1.29, "LAK, whole hole": 0.94}, {"member": "cell 3, site 124, O 173 (In3)", "r²SCAN, whole hole": 0.91, "r²SCAN, half a hole": 1.37, "LAK, whole hole": 0.94}, {"member": "cell 3, site 146, O 90 (In2Ga)", "r²SCAN, whole hole": 0.81, "r²SCAN, half a hole": 1.27, "LAK, whole hole": 0.83}, {"member": "cell 3, site 81, O 171 (In2)", "r²SCAN, whole hole": 0.9, "r²SCAN, half a hole": 1.37, "LAK, whole hole": 0.85}, {"member": "cell 4, site 168, O 146 (InGa2)", "r²SCAN, whole hole": 1.05, "r²SCAN, half a hole": 1.34, "LAK, whole hole": 1.1}, {"member": "cell 4, site 80, O 82 (In2Ga)", "r²SCAN, whole hole": 0.65, "r²SCAN, half a hole": 1.07, "LAK, whole hole": 0.62}, {"member": "cell 4, site 85, O 117 (In3)", "r²SCAN, whole hole": 1.11, "r²SCAN, half a hole": 1.58, "LAK, whole hole": 1.16}, {"member": "cell 4, site 86, O 127 (InGa)", "r²SCAN, whole hole": 1.14, "r²SCAN, half a hole": 1.69, "LAK, whole hole": 1.19}, {"member": "cell 5, site 123, O 175 (In2Ga)", "r²SCAN, whole hole": 0.88, "r²SCAN, half a hole": 1.32, "LAK, whole hole": 0.93}, {"member": "cell 5, site 131, O 161 (In2)", "r²SCAN, whole hole": 0.56, "r²SCAN, half a hole": 1.09, "LAK, whole hole": 0.56}, {"member": "cell 5, site 160, O 157 (InGa2)", "r²SCAN, whole hole": 0.83, "r²SCAN, half a hole": 1.2, "LAK, whole hole": 0.88}, {"member": "cell 5, site 170, O 119 (InGa2)", "note": "Its form lies over another that a wider search found at its site.", "r²SCAN, whole hole": 0.74, "r²SCAN, half a hole": 1.09, "LAK, whole hole": 0.8}, {"member": "cell 5, site 170, from a later search, O 170 (InGa)", "note": "Its form leaves a lasting rearrangement of the film.", "r²SCAN, whole hole": 1.11, "r²SCAN, half a hole": 1.55, "LAK, whole hole": 1.12}, {"member": "cell 6, site 115, O 104 (InGa2)", "r²SCAN, whole hole": 0.72, "r²SCAN, half a hole": 1.12, "LAK, whole hole": 0.76}, {"member": "cell 6, site 120, O 88 (In3)", "r²SCAN, whole hole": 0.99, "r²SCAN, half a hole": 1.47, "LAK, whole hole": 1.06}, {"member": "cell 6, site 137, O 129 (In3)", "r²SCAN, whole hole": 0.77, "r²SCAN, half a hole": 1.28, "LAK, whole hole": 0.78}, {"member": "cell 6, site 78, O 109 (In2)", "r²SCAN, whole hole": 0.84, "r²SCAN, half a hole": 1.26, "LAK, whole hole": 0.85}, {"member": "cell 7, site 137, O 119 (In2)", "r²SCAN, whole hole": 0.71, "r²SCAN, half a hole": 1.02, "LAK, whole hole": 0.75}, {"member": "cell 7, site 147, O 78 (In2Ga)", "r²SCAN, whole hole": 0.7, "r²SCAN, half a hole": 1.21, "LAK, whole hole": 0.7}, {"member": "cell 7, site 161, O 167 (In2)", "r²SCAN, whole hole": 0.92, "r²SCAN, half a hole": 1.34, "LAK, whole hole": 0.95}, {"member": "cell 7, site 164, O 129 (In3)", "r²SCAN, whole hole": 0.82, "r²SCAN, half a hole": 1.18, "LAK, whole hole": 0.83}, {"member": "cell 8, site 142, O 95 (In3)", "r²SCAN, whole hole": 1.11, "r²SCAN, half a hole": 1.6, "LAK, whole hole": 1.14}, {"member": "cell 8, site 146, O 146 (In3)", "r²SCAN, whole hole": 1.39, "r²SCAN, half a hole": 1.95, "LAK, whole hole": 1.44}, {"member": "cell 8, site 176, O 108 (In3)", "r²SCAN, whole hole": 1.04, "r²SCAN, half a hole": 1.56, "LAK, whole hole": 1.07}, {"member": "cell 8, site 99, O 128 (In2)", "note": "Its form leaves a lasting rearrangement of the film.", "r²SCAN, whole hole": 0.3, "r²SCAN, half a hole": 0.75, "LAK, whole hole": 0.3}], "agreement": {"margin": 0.1, "all methods": {"on_each_member's_sign": {"agree": 33, "disagree": 0}, "on_each_pair's_order": {"agree": 361, "disagree": 1, "too_close_to_tell": 166}}, "r²SCAN, half a hole against r²SCAN, whole hole": {"on_each_member's_sign": {"agree": 33, "disagree": 0}, "on_each_pair's_order": {"agree": 372, "disagree": 1, "too_close_to_tell": 155}, "mean_difference": 0.431, "mean_absolute_difference_as_percent_of_the_mean_size": 47.8, "mean_absolute_difference_in_changes_between_members_as_percent_of_their_mean_size": 28.0}, "LAK, whole hole against r²SCAN, whole hole": {"on_each_member's_sign": {"agree": 33, "disagree": 0}, "on_each_pair's_order": {"agree": 399, "disagree": 0, "too_close_to_tell": 129}, "mean_difference": 0.0255, "mean_absolute_difference_as_percent_of_the_mean_size": 3.8, "mean_absolute_difference_in_changes_between_members_as_percent_of_their_mean_size": 11.7}}}]}